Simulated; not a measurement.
{"formula": "Bi5O7I", "space_group": "Ibca", "property": "band gap", "method": {"name": "HSE06, without phonons or spin–orbit coupling, but for the values that name the coupling", "program": "dft", "known_error": "In our tests on 56 compounds of Tl, Pb or Bi, HSE06 without spin–orbit coupling missed the measured gap by 0.5 eV on average, and was usually too wide."}, "notes": ["HSE06's band edges were sought on its k-mesh, at points where the ground state's bands lie at or near their edges, and where its own levels pointed to a narrower gap. So a place that symmetry doesn't fix is usually taken from those bands, and is only rough.", "The change that spin–orbit coupling makes to the gap is from HSE06 made self-consistent with it.", "HSE06's band edges weren't searched for again with the coupling, so its gap with that may really be narrower.", "In our tests on 16 gaps under 4 eV, HSE06 with the coupling was 0.2 eV narrower than measured on average, and it can be 1 eV narrower in an ionic crystal.", "Coordinates of k are in the reciprocal axes of the conventional cell."], "caution": "The crystal's structure or ground state is in some doubt; see the notes after the results.", "structure": {"cell": {"a": 5.338, "b": 16.272, "c": 22.918}, "sites": [["Bi", "8e", 0, 0.25, 0.2001], ["Bi", "16f", 0.0285, 0.0737, 0.3112], ["Bi", "16f", 0.032, 0.081, 0.56], ["O", "8c", 0.2387, 0, 0.25], ["O", "16f", 0.0687, 0.064, 0.6511], ["O", "16f", 0.0891, 0.0426, 0.4484], ["O", "16f", 0.2238, 0.1702, 0.2548], ["I", "8e", 0, 0.25, 0.4131]], "relaxed_in": "r²SCAN+rVV10", "starting_structure": "a measured one from the Crystallography Open Database"}, "values": {"band_gap_eV": 3.7, "gap_type": "indirect", "valence_top_at": "near k = (0.35, 0, 0.04)", "conduction_bottom_at": "Γ", "least_direct_gap_eV": 3.8, "least_direct_gap_at": "near k = (0.39, 0, 0)", "band_gap_with_spin_orbit_eV": 3.06, "least_direct_gap_with_spin_orbit_eV": 3.18}, "measured": ["Measured: band gap 2.59 eV (orthorhombic, powder, UV-Vis diffuse reflectance)."], "ground_state": {"method": "r²SCAN+rVV10", "program": "dft", "energy_above_hull_meV_per_atom": 0, "band_gap_eV": 3.15, "band_gap_with_spin_orbit_eV": 2.54, "magnetic_order": "none"}, "notes_on_the_results": {"notes": ["The remaining notes are on the crystal's structure and ground state.", "The ground state's band edges weren't searched for again with spin–orbit coupling, so its gap with that may be too wide."]}, "run_times": {"this_property": ["HSE06 single point with band energies, 2 runs (52 atoms, 3 k-points): 39 s (bands at 2 k-points) and 64 s (bands at 8 k-points) on 32 vCPUs (Intel Xeon).", "HSE06+SOC single point with band energies (52 atoms, 3 k-points, bands at 2 k-points): 5.7 min on 32 vCPUs (Intel Xeon).", "Together these used 3.9 vCPU-hours."]}}